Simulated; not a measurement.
{"formula": "TiCuZn", "space_group": "P4/nmm", "property": "electric field gradients and quadrupole couplings", "method": {"name": "r²SCAN", "program": "dft", "known_error": "In our tests on 74 crystals, 83 quadrupole couplings of various elements lay typically 10% from the measured ones, and within 25% four times in five, though small ones can be far off."}, "notes": ["The gradients are for atoms at rest. Vzz is the tensor's principal value of largest size. A coupling is the size of eQVzz/h, for the isotope's tabulated quadrupole moment Q (Stone, IAEA, INDC(NDS)-0833, 2021)."], "caution": "Some of these results are doubtful; see the notes after them.", "values": {"sites": {"Ti": {"Vzz_1e21_V_per_m2": 0.82, "asymmetry": 0.0, "isotope": "49Ti", "quadrupole_coupling_size_MHz": 4.92, "highest_NQR_line_MHz": 1.05}, "Cu": {"Vzz_1e21_V_per_m2": -1.74, "asymmetry": 0.0, "Vzz_axis": "along c", "isotope": "63Cu", "quadrupole_coupling_size_MHz": 9.27, "highest_NQR_line_MHz": 4.63}, "Zn": {"Vzz_1e21_V_per_m2": -1.32, "asymmetry": 0.0, "isotope": "67Zn", "quadrupole_coupling_size_MHz": 3.89, "highest_NQR_line_MHz": 1.17}}}, "structure": {"origin_choice": 2, "cell": {"a": 2.956, "c": 9.668}, "sites": [["Ti", "2c", 0.25, 0.25, 0.0959], ["Cu", "2c", 0.25, 0.25, 0.7317], ["Zn", "2c", 0.25, 0.25, 0.4141]], "relaxed_in": "r²SCAN", "starting_structure": "a calculated one from the Alexandria database"}, "ground_state": {"method": "r²SCAN", "program": "dft", "energy_above_hull_meV_per_atom": 85, "magnetic_order": "none"}, "notes_on_the_results": {"notes": ["By Löwdin's projections, Cu's d orbitals hold 9.74 electrons, and dxy + dx²−y² − (dxz + dyz)/2 − dz² is −0.01, with z along the axis of Vzz. These counts move charge from anions to cations, so they compare only between sites with like neighbours, and to about 0.03 electron. A positive imbalance makes Vzz more positive, but uneven p orbitals, which aren't counted, often outweigh it.", "At Ti and Zn, a coarser mesh of k-points may change the gradient by up to a quarter, or by 0.04 × 10²¹ V/m² where it is small.", "The remaining notes are on the crystal's structure and ground state.", "Another structure of this formula, one from Alexandria in space group P-6m2, lies 31 meV per atom below the crystal."]}, "run_times": {"this_property": ["r²SCAN single point with electric field gradients (6 atoms, 4,704 k-points): 17 s on 16 vCPUs (Intel Xeon).", "r²SCAN single point with electric field gradients (6 atoms, 2,250 k-points): 39 s on 4 vCPUs (Intel Xeon).", "r²SCAN single point (6 atoms, 1,014 k-points): 22 s on 4 vCPUs (Intel Xeon).", "Together these used 8.6 vCPU-minutes."]}}